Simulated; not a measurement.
{"material": "amorphous Tb₂O₃ on 4H-SiC", "family": "amorphous insulators on GaN and silicon carbide", "design": {"channel": "4H-SiC", "host": "Tb", "guest": null, "share": 0.1, "nitrogen": 0}, "what": "one cell of amorphous Tb₂O₃", "formula": "Tb38O57", "method": "Quenched from the melt with the learned potential PET-MAD, which also gave the vibrations, and relaxed with its cell in r²SCAN (our DFT code). The gap with vibrations is from one snapshot, so its difference from the gap at rest is noisy. A gap is at Γ. It passes over one filled level for every 20 anions, and up to as many empty ones that are spread over fewer than ten atoms. The optical permittivity is from r²SCAN in VASP.", "check_against_measurements": {"summary": "Barriers for holes were compared with 18 photoemission values from three groups, mostly of simple oxides on GaN. A change of insulator within one group's values was 0.63 eV off, against 1.03 eV for predicting no change, but among the metal oxides alone it was hardly better than predicting no change. Barriers for electrons failed the same check (1.6 eV off, no better than no change), and oxynitrides, the interface's own dipole and the other properties are unchecked.", "properties": {"barrier for holes": {"bar": "missed, with an error in a change of 0.63 eV, where 0.5 was allowed and predicting no change gives 1.03", "least_change_taken_as_resolved": "0.65 eV"}}, "failed": {"barrier for electrons": "an error in a change of 1.63 eV, against a bar of 0.50 and 1.60 for predicting no change"}}, "known_limit": "Against 12 measured cases on GaN and SiC, ten of this method's conduction edges were within about 0.8 eV, as often high as low. MgO's was about 3 eV too low, and that of an oxide of Al and Ti 1.5 eV too high. So a change in the barrier for electrons between insulators was no better than predicting none. Where our DFT code holds a lanthanide's 4f shell in the core, it uses pslibrary's PAW files with an added f projector. That projector was set by agreement with VASP, so a repeat in VASP isn't wholly independent.", "caveats": ["The learned potential treated Tb as Y. DFT has Tb with its 4f shell in the core, so the edges leave out any 4f levels.", "By our own rule, a cell is partly crystallised if its cations' strongest Bragg peak is over half a perfect crystal's. Glassy ones have 0.15 to 0.4 of it, and some lie between.", "The hybrid's gaps of these glasses can miss those of real films by about 2 eV either way. Silica's is 9.9 eV against a measured 8.9 (Afanas'ev and Stesmans, 2000), and MgO's barriers on GaN are 2.3 eV for holes and 0.1 for electrons, against a measured 1.2 and 2.8 (Supardan and colleagues, 2019)."], "quench_ps": 13.8, "partly_crystallised": false, "density_g_cm3": 7.651, "optical_permittivity_zz": 3.733, "gap_ev": {"r2scan": 3.498, "hse06": 4.477, "dielectric_dependent_pbe0": 5.366, "dielectric_dependent_pbe0_with_vibrations": 4.955}, "cations": {"Tb": {"anions_around": 5.868, "median_bond_angstrom": 2.283}}, "largest_force_left_ev_angstrom": 0.034, "structure_from_learned_potential": {"lattice_angstrom": [[11.427, 0.0, 0.0], [0.0, 11.427, 0.0], [0.0, 0.0, 11.427]], "sites_fractional": [["O", 0.4144, 0.2465, 0.9809], ["O", 0.5047, 0.6865, 0.1927], ["Tb", 0.4527, 0.8839, 0.1522], ["Tb", 0.9546, 0.1762, 0.386], ["Tb", 0.2527, 0.0533, 0.5489], ["O", 0.5855, 0.9153, 0.8121], ["Tb", 0.654, 0.7431, 0.8184], ["O", 0.7158, 0.5447, 0.246], ["Tb", 0.3453, 0.5804, 0.783], ["Tb", 0.42, 0.7937, 0.5756], ["Tb", 0.8727, 0.2996, 0.0557], ["Tb", 0.0763, 0.511, 0.9112], ["O", 0.4573, 0.421, 0.186], ["O", 0.4625, 0.5032, 0.9316], ["Tb", 0.8804, 0.4943, 0.3527], ["Tb", 0.7297, 0.0198, 0.8724], ["Tb", 0.3632, 0.2429, 0.2673], ["O", 0.9932, 0.5907, 0.4966], ["O", 0.2675, 0.6858, 0.6223], ["O", 0.6665, 0.3773, 0.7295], ["O", 0.4394, 0.4497, 0.6762], ["Tb", 0.6574, 0.3332, 0.3383], ["Tb", 0.9191, 0.8648, 0.3581], ["O", 0.125, 0.09, 0.4048], ["O", 0.686, 0.3643, 0.0035], ["Tb", 0.7451, 0.9702, 0.1547], ["O", 0.8418, 0.3041, 0.2528], ["O", 0.8, 0.842, 0.7206], ["Tb", 0.4174, 0.5445, 0.3326], ["O", 0.0244, 0.2979, 0.9099], ["O", 0.5773, 0.9903, 0.0556], ["Tb", 0.1534, 0.7099, 0.4704], ["Tb", 0.0129, 0.4099, 0.5868], ["Tb", 0.9902, 0.9211, 0.0179], ["Tb", 0.7233, 0.935, 0.5755], ["O", 0.5177, 0.4144, 0.4458], ["Tb", 0.528, 0.0618, 0.3884], ["O", 0.5191, 0.664, 0.4599], ["O", 0.0418, 0.8256, 0.6045], ["Tb", 0.4689, 0.0409, 0.7443], ["Tb", 0.2054, 0.9616, 0.2871], ["Tb", 0.3205, 0.4016, 0.0361], ["Tb", 0.7828, 0.4826, 0.8461], ["O", 0.2938, 0.3909, 0.3761], ["O", 0.8097, 0.8863, 0.9944], ["O", 0.9374, 0.004, 0.2159], ["O", 0.1889, 0.6676, 0.8563], ["O", 0.8797, 0.0063, 0.4802], ["O", 0.1315, 0.1019, 0.6806], ["O", 0.7799, 0.1302, 0.0327], ["O", 0.0148, 0.7405, 0.0365], ["O", 0.0344, 0.9433, 0.8398], ["O", 0.8024, 0.7919, 0.2246], ["Tb", 0.8903, 0.6895, 0.6325], ["Tb", 0.178, 0.2501, 0.7946], ["O", 0.991, 0.5788, 0.2285], ["O", 0.7325, 0.6088, 0.7072], ["Tb", 0.5855, 0.5273, 0.0796], ["O", 0.708, 0.6271, 0.9641], ["O", 0.0897, 0.8082, 0.314], ["O", 0.38, 0.0351, 0.2515], ["O", 0.3209, 0.9256, 0.6996], ["Tb", 0.7487, 0.2492, 0.6116], ["O", 0.6732, 0.1739, 0.4564], ["O", 0.7614, 0.4224, 0.495], ["O", 0.2586, 0.8574, 0.1284], ["O", 0.3785, 0.1675, 0.4559], ["O", 0.7851, 0.0788, 0.6994], ["O", 0.9325, 0.2329, 0.5766], ["O", 0.2448, 0.4209, 0.8599], ["O", 0.5915, 0.1569, 0.843], ["O", 0.1806, 0.5232, 0.0846], ["O", 0.7817, 0.769, 0.4763], ["O", 0.501, 0.6867, 0.7173], ["Tb", 0.651, 0.7227, 0.3255], ["Tb", 0.5972, 0.5243, 0.5937], ["O", 0.5599, 0.1988, 0.2414], ["O", 0.216, 0.2913, 0.166], ["O", 0.2833, 0.8821, 0.4496], ["Tb", 0.1442, 0.438, 0.2664], ["O", 0.2382, 0.613, 0.3224], ["Tb", 0.5819, 0.1887, 0.0459], ["Tb", 0.8595, 0.6528, 0.0978], ["Tb", 0.353, 0.3358, 0.5507], ["Tb", 0.9685, 0.019, 0.6642], ["O", 0.0212, 0.3645, 0.3937], ["O", 0.3712, 0.2071, 0.7113], ["O", 0.6022, 0.9105, 0.2932], ["O", 0.1799, 0.356, 0.6344], ["Tb", 0.1556, 0.6968, 0.1589], ["O", 0.5308, 0.9664, 0.5646], ["O", 0.954, 0.5228, 0.7462], ["Tb", 0.4979, 0.3287, 0.8196], ["Tb", 0.1665, 0.8231, 0.7569], ["O", 0.904, 0.4876, 0.0013]]}, "structure_after_r2scan": {"lattice_angstrom": [[11.816, -0.011, 0.25], [-0.011, 11.212, 0.071], [0.25, 0.071, 11.393]], "sites_fractional": [["O", 0.428, 0.253, 0.9992], ["O", 0.517, 0.6866, 0.1934], ["Tb", 0.4663, 0.8824, 0.1505], ["Tb", 0.9558, 0.1691, 0.3771], ["Tb", 0.2483, 0.0506, 0.5471], ["O", 0.5578, 0.9, 0.8467], ["Tb", 0.6318, 0.7278, 0.8156], ["O", 0.7095, 0.534, 0.2521], ["Tb", 0.3409, 0.58, 0.7806], ["Tb", 0.4139, 0.7911, 0.5693], ["Tb", 0.8751, 0.3031, 0.0575], ["Tb", 0.0772, 0.4965, 0.9083], ["O", 0.4563, 0.427, 0.1866], ["O", 0.4677, 0.5161, 0.9305], ["Tb", 0.8831, 0.4969, 0.3464], ["Tb", 0.7167, 0.9991, 0.874], ["Tb", 0.3764, 0.2481, 0.2657], ["O", 0.9922, 0.5902, 0.4925], ["O", 0.2628, 0.6816, 0.6198], ["O", 0.659, 0.3742, 0.7332], ["O", 0.4378, 0.4458, 0.6754], ["Tb", 0.6631, 0.3376, 0.3387], ["Tb", 0.9247, 0.8578, 0.3501], ["O", 0.1244, 0.0865, 0.4047], ["O", 0.6968, 0.3648, 0.0092], ["Tb", 0.7453, 0.977, 0.1664], ["O", 0.8477, 0.3055, 0.2524], ["O", 0.7724, 0.8381, 0.7248], ["Tb", 0.4155, 0.5499, 0.3328], ["O", 0.0338, 0.2924, 0.9216], ["O", 0.5954, 0.9961, 0.0599], ["Tb", 0.1523, 0.7103, 0.4685], ["Tb", 0.0158, 0.4045, 0.5839], ["Tb", 0.9716, 0.9653, 0.0111], ["Tb", 0.7228, 0.9359, 0.5677], ["O", 0.5137, 0.4095, 0.4422], ["Tb", 0.5289, 0.0625, 0.3932], ["O", 0.5163, 0.6623, 0.4579], ["O", 0.0374, 0.8244, 0.6058], ["Tb", 0.4631, 0.0277, 0.7497], ["Tb", 0.2198, 0.9643, 0.2828], ["Tb", 0.3259, 0.4118, 0.0388], ["Tb", 0.7818, 0.4794, 0.845], ["O", 0.294, 0.3931, 0.3795], ["O", 0.8104, 0.8794, 0.0038], ["O", 0.9294, 0.0192, 0.2234], ["O", 0.1802, 0.6625, 0.8572], ["O", 0.8823, 0.0001, 0.4763], ["O", 0.1274, 0.1072, 0.6762], ["O", 0.7996, 0.123, 0.0192], ["O", 0.0215, 0.7868, 0.0458], ["O", 0.0206, 0.9506, 0.8304], ["O", 0.8016, 0.7947, 0.2263], ["Tb", 0.8837, 0.6873, 0.6309], ["Tb", 0.1824, 0.2418, 0.7975], ["O", 0.9843, 0.6013, 0.2224], ["O", 0.7279, 0.6012, 0.7029], ["Tb", 0.5916, 0.53, 0.0819], ["O", 0.7127, 0.6289, 0.9598], ["O", 0.0985, 0.8157, 0.312], ["O", 0.3934, 0.0373, 0.2517], ["O", 0.3111, 0.9221, 0.6999], ["Tb", 0.7459, 0.247, 0.613], ["O", 0.6753, 0.1642, 0.4611], ["O", 0.7557, 0.4204, 0.4928], ["O", 0.2827, 0.8522, 0.1311], ["O", 0.378, 0.1658, 0.4583], ["O", 0.7811, 0.0722, 0.6991], ["O", 0.9287, 0.2286, 0.5763], ["O", 0.2568, 0.4123, 0.8632], ["O", 0.5863, 0.1492, 0.8407], ["O", 0.1716, 0.5208, 0.0816], ["O", 0.784, 0.7626, 0.4754], ["O", 0.4945, 0.6805, 0.705], ["Tb", 0.6548, 0.7164, 0.3278], ["Tb", 0.5948, 0.5204, 0.5912], ["O", 0.5725, 0.1984, 0.2426], ["O", 0.2293, 0.2908, 0.1711], ["O", 0.2852, 0.8798, 0.4459], ["Tb", 0.1507, 0.4383, 0.2689], ["O", 0.2378, 0.6149, 0.3147], ["Tb", 0.5934, 0.1934, 0.0441], ["Tb", 0.8671, 0.6807, 0.0789], ["Tb", 0.3504, 0.3361, 0.5529], ["Tb", 0.9648, 0.0274, 0.656], ["O", 0.0195, 0.364, 0.3889], ["O", 0.3661, 0.2009, 0.7205], ["O", 0.6028, 0.9081, 0.2992], ["O", 0.1784, 0.3608, 0.6428], ["Tb", 0.1534, 0.7059, 0.1489], ["O", 0.5316, 0.9605, 0.5738], ["O", 0.9493, 0.5163, 0.7418], ["Tb", 0.4907, 0.3231, 0.8196], ["Tb", 0.1536, 0.8232, 0.7579], ["O", 0.9066, 0.4965, 0.9966]]}, "run_times": ["r²SCAN and HSE06 on the channel's crystal in our DFT code (8 atoms): 8 s on 16 vCPUs (Intel Xeon).", "melt, quench and vibrations of the glass with PET-MAD, 6 runs (95 atoms): 2,027 to 2,539 s each on 4 vCPUs (AMD EPYC).", "r²SCAN relaxation of the glass in our DFT code, 6 runs (95 atoms): 109 to 561 s each on 16 vCPUs (AMD EPYC, Intel Xeon).", "levels of the glass in our DFT code, once with HSE06 and twice with dielectric-dependent PBE0, 6 runs (95 atoms): 208 to 405 s each on 16 vCPUs (AMD EPYC).", "melt and quench of the insulator on the channel with PET-MAD, 10 runs (270 atoms): 824 to 5,492 s each on 16 vCPUs (AMD EPYC, Intel Xeon).", "r²SCAN relaxation of the stack in our DFT code, 10 runs (366 atoms): 248 to 428 s each on 16 vCPUs (AMD EPYC, Intel Xeon)."]}